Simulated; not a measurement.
{"formula": "CoBr2", "space_group": "P-3m1", "property": "formation and cohesive energy", "units": {"formation energy": "eV per atom", "cohesive energy": "eV per atom"}, "notes": ["The measured volume is a single paper's, mostly at room temperature, and other papers' can differ from it by 1 or 2%.", "These energies are for 0 K, without zero-point motion, and without spin–orbit coupling unless their method names it.", "The starting structure is a calculated one from the Materials Project, with 3 atoms in the primitive cell.", "The ground states with a U are in r²SCAN+U+rVV10 (U = 2.3 eV on Co) and PBE+U (U = 3.32 eV on Co).", "Each ground state has the lowest of a few collinear magnetic orders, which needn't be the real crystal's.", "A method without structure_from relaxed the crystal itself. Its time sums all of its runs on this crystal, with any search of magnetic orders. A method with structure_from starts from that ground state, whose runs its time leaves out, and so does one with relaxed_again_from, which then relaxes the crystal by its own method. Runs on elements and free atoms, which many crystals share, are mostly left out too. Machines differ, so like runs' times can differ severalfold. K-points are counted before symmetry."], "caution": "Some of these results are doubtful; see the notes after them.", "calculated": {"learned potentials": [{"method": "MACE-MPA-0 (a learned potential that was trained on PBE), at its own relaxed structure and not DFT's", "program": "UPET 0.3.1; MACE 0.3.16; ASE 3.30", "values": {"formation energy": -0.286}, "vCPU_hours": 0.25, "longest_run": "The learned potentials MACE-MPA-0, PET-MAD, PET-OMat and PET-OMATPES, relaxation in each (4 atoms): 26 s on 4 vCPUs (Intel Xeon)", "time_is_shared_with": ["PET-OMATPES"]}, {"method": "PET-OMATPES (a learned potential that was trained on r²SCAN), at its own relaxed structure and not DFT's", "program": "UPET 0.3.1; MACE 0.3.16; ASE 3.30", "values": {"formation energy": -0.671}, "vCPU_hours": 0.25, "longest_run": "The learned potentials MACE-MPA-0, PET-MAD, PET-OMat and PET-OMATPES, relaxation in each (4 atoms): 26 s on 4 vCPUs (Intel Xeon)", "time_is_shared_with": ["MACE-MPA-0"]}], "the local density approximation": [{"method": "LDA", "program": "our DFT code", "notes": ["The ground state's runs didn't search the filling of the open d or f shell, so a state of lower energy, perhaps with a gap, may have been missed.", "Its PAW files were made for PBE, and in tests two programs' LDA formation energies typically differed by 0.01 eV per atom, and by 0.02 in oxides."], "values": {"formation energy": -0.231}, "volume_above_measured_percent": -18.2, "magnetic_order": "ferrimagnetic", "vCPU_hours": 8.9, "longest_run": "Our DFT code, LDA relaxation (6 atoms, 324 k-points, spin-polarised, 21 steps): 13 min on 16 vCPUs (Intel Xeon)", "notes_on_the_results": {"notes": ["Its ground state is ferrimagnetic by opposed spins, unequal in size or number, on sites that are all alike in the starting structure."]}}], "GGAs": [{"method": "BLYP", "program": "our DFT code", "caution": "Some of these results are doubtful; see the notes after them.", "values": {"formation energy": -0.378}, "volume_above_measured_percent": 86.7, "magnetic_order": "antiferromagnetic", "vCPU_hours": 2.1, "longest_run": "Our DFT code, BLYP relaxation, unconverged (3 atoms, 288 k-points, spin-polarised, 30 steps): 2.1 min on 4 vCPUs (Intel Xeon)"}, {"method": "PBE", "program": "VASP 6.6.1", "values": {"formation energy": -0.313}, "volume_above_measured_percent": 15.5, "magnetic_order": "antiferromagnetic"}, {"method": "PBE", "program": "our DFT code", "values": {"formation energy": -0.309}, "volume_above_measured_percent": 15.7, "magnetic_order": "antiferromagnetic", "vCPU_hours": 1.1, "longest_run": "Our DFT code, PBE relaxation (3 atoms, 288 k-points, spin-polarised, 13 steps): 85 s on 4 vCPUs (Intel Xeon)"}, {"method": "PBEsol", "program": "our DFT code", "values": {"formation energy": -0.264}, "volume_above_measured_percent": -4.9, "magnetic_order": "antiferromagnetic", "vCPU_hours": 19, "longest_run": "Our DFT code, PBEsol relaxation (12 atoms, 1,152 k-points, spin-polarised, 2 steps): 21 min on 16 vCPUs (Intel Xeon)", "notes_on_the_results": {"notes": ["Its relaxed structure has space group P2_1/m."]}}, {"method": "PBEsol", "program": "VASP 6.6.1", "values": {"formation energy": -0.267}, "volume_above_measured_percent": -5.0, "magnetic_order": "antiferromagnetic", "notes_on_the_results": {"notes": ["Its relaxed structure has space group P2_1/m."]}}, {"method": "revPBE", "program": "our DFT code", "caution": "Some of these results are doubtful; see the notes after them.", "values": {"formation energy": -0.321}, "volume_above_measured_percent": 44.0, "magnetic_order": "antiferromagnetic", "vCPU_hours": 0.94, "longest_run": "Our DFT code, revPBE relaxation (3 atoms, 288 k-points, spin-polarised, 21 steps): 83 s on 4 vCPUs (Intel Xeon)"}, {"method": "RPBE", "program": "our DFT code", "caution": "Some of these results are doubtful; see the notes after them.", "values": {"formation energy": -0.328}, "volume_above_measured_percent": 32.7, "magnetic_order": "antiferromagnetic", "vCPU_hours": 2.1, "longest_run": "Our DFT code, RPBE relaxation (12 atoms, 144 k-points, spin-polarised, 4 steps): 4.4 min on 16 vCPUs (Intel Xeon)"}], "GGAs with dispersion forces": [{"method": "BEEF-vdW", "program": "VASP 6.6.1", "values": {"formation energy": -0.362}, "volume_above_measured_percent": 8.9, "magnetic_order": "antiferromagnetic"}, {"method": "optB86b-vdW", "program": "VASP 6.6.1", "values": {"formation energy": -0.284}, "volume_above_measured_percent": -4.7, "magnetic_order": "antiferromagnetic"}, {"method": "optB88-vdW", "program": "VASP 6.6.1", "values": {"formation energy": -0.335}, "volume_above_measured_percent": -2.4, "magnetic_order": "antiferromagnetic"}, {"method": "PBE+D3", "program": "our DFT code", "caution": "Some of these results are doubtful; see the notes after them.", "values": {"formation energy": -0.296}, "volume_above_measured_percent": -4.4, "magnetic_order": "antiferromagnetic", "vCPU_hours": 1.3, "longest_run": "Our DFT code, PBE+D3 relaxation (12 atoms, 72 k-points, spin-polarised, 20 steps): 3.3 min on 16 vCPUs (Intel Xeon)"}, {"method": "rev-vdW-DF2", "program": "VASP 6.6.1", "values": {"formation energy": -0.286}, "volume_above_measured_percent": -4.6, "magnetic_order": "antiferromagnetic"}, {"method": "revPBE+D3", "program": "our DFT code", "caution": "Some of these results are doubtful; see the notes after them.", "values": {"formation energy": -0.317}, "volume_above_measured_percent": -5.9, "magnetic_order": "antiferromagnetic", "vCPU_hours": 0.33, "longest_run": "Our DFT code, revPBE+D3 single point with band energies (6 atoms, 400 k-points, bands at 116 k-points, spin-polarised): 39 s on 4 vCPUs (Intel Xeon)"}, {"method": "rVV10", "program": "VASP 6.6.1", "values": {"formation energy": -0.314}, "volume_above_measured_percent": -0.7, "magnetic_order": "antiferromagnetic"}, {"method": "vdW-DF-cx", "program": "VASP 6.6.1", "notes": ["The ground state's runs didn't search the filling of the open d or f shell, so a state of lower energy, perhaps with a gap, may have been missed."], "values": {"formation energy": -0.259}, "volume_above_measured_percent": -6.6, "magnetic_order": "antiferromagnetic"}, {"method": "vdW-DF2", "program": "VASP 6.6.1", "values": {"formation energy": -0.434}, "volume_above_measured_percent": 9.6, "magnetic_order": "antiferromagnetic"}, {"method": "vdW-DF3-opt2", "program": "VASP 6.6.1", "values": {"formation energy": -0.281}, "volume_above_measured_percent": -6.1, "magnetic_order": "antiferromagnetic"}, {"method": "BEEF-vdW, with its ensemble's spread", "program": "VASP 6.6.1", "relaxed_again_from": "r²SCAN+U+rVV10", "magnetic_order_of_its_ground_state": "antiferromagnetic", "uncertainty_of_the_calculation": {"formation energy": 0.12}, "values": {"formation energy": -0.362}}], "meta-GGAs": [{"method": "LAK", "program": "VASP 6.6.1", "values": {"formation energy": -0.731}, "volume_above_measured_percent": 5.2, "magnetic_order": "antiferromagnetic, undecided"}, {"method": "MS2", "program": "VASP 6.6.1", "values": {"formation energy": -0.57}, "volume_above_measured_percent": 6.1, "magnetic_order": "antiferromagnetic", "notes_on_the_results": {"notes": ["Its formation energy is from ferromagnetic fcc Co (space group Fm-3m, not its usual form) and solid Br₂ (space group Cmce)."]}}, {"method": "revTPSS", "program": "VASP 6.6.1", "notes": ["In our tests this functional took one or more elements, which it isn't run on, to energies that seem too low by over 0.1 eV per atom. A compound could do the same."], "caution": "Some of these results are doubtful; see the notes after them.", "values": {"formation energy": -0.386}, "volume_above_measured_percent": 26.1, "magnetic_order": "antiferromagnetic"}, {"method": "r²SCAN", "program": "our DFT code", "values": {"formation energy": -0.644, "cohesive energy": 3.11}, "volume_above_measured_percent": 3.8, "magnetic_order": "antiferromagnetic", "vCPU_hours": 0.53, "longest_run": "Our DFT code, r²SCAN relaxation (6 atoms, 288 k-points, spin-polarised, 6 steps): 68 s on 16 vCPUs (Intel Xeon)", "notes_on_the_results": {"notes": ["Its formation energy is from ferromagnetic fcc Co (space group Fm-3m, lower in r²SCAN than its usual form) and solid Br₂ (space group Cmce)."]}}, {"method": "r²SCAN", "program": "VASP 6.6.1", "values": {"formation energy": -0.653, "cohesive energy": 3.1}, "volume_above_measured_percent": 4.5, "magnetic_order": "antiferromagnetic", "notes_on_the_results": {"notes": ["Its formation energy is from ferromagnetic fcc Co (space group Fm-3m, lower in r²SCAN than its usual form) and solid Br₂ (space group Cmce)."]}}, {"method": "r²SCAN", "program": "ABINIT 10.8.3", "values": {"formation energy": -0.658}, "volume_above_measured_percent": 4.8, "magnetic_order": "ferromagnetic, undecided", "notes_on_the_results": {"notes": ["Its formation energy is from ferromagnetic fcc Co (space group Fm-3m, lower in r²SCAN than its usual form) and solid Br₂ (space group Cmce)."]}}, {"method": "r²SCAN+D3", "program": "our DFT code", "caution": "Some of these results are doubtful; see the notes after them.", "values": {"formation energy": -0.632}, "volume_above_measured_percent": -1.6, "magnetic_order": "antiferromagnetic", "vCPU_hours": 0.46, "longest_run": "Our DFT code, r²SCAN+D3 relaxation (3 atoms, 144 k-points, spin-polarised, 11 steps): 83 s on 4 vCPUs (Intel Xeon)"}, {"method": "r²SCAN+D4", "program": "our DFT code", "values": {"formation energy": -0.633}, "volume_above_measured_percent": -0.5, "magnetic_order": "antiferromagnetic", "vCPU_hours": 0.5, "longest_run": "Our DFT code, r²SCAN+D4 single point (12 atoms, 48 k-points, spin-polarised, light settings): 48 s on 4 vCPUs (Intel Xeon)"}, {"method": "r²SCAN+rVV10", "program": "our DFT code", "values": {"formation energy": -0.627, "cohesive energy": 3.28}, "volume_above_measured_percent": -2.2, "magnetic_order": "antiferromagnetic", "vCPU_hours": 0.56, "longest_run": "Our DFT code, r²SCAN+rVV10 relaxation (3 atoms, 144 k-points, spin-polarised, 11 steps): 64 s on 4 vCPUs (Intel Xeon)", "notes_on_the_results": {"notes": ["Its formation energy is from ferromagnetic fcc Co (space group Fm-3m, lower in r²SCAN+rVV10 than its usual form) and solid Br₂ (space group Cmce)."]}}], "functionals with a Hubbard U": [{"method": "PBE+U", "program": "our DFT code", "is_fitted_to_such_measurements": true, "notes": ["The reference energies of O₂, F₂, Cl₂ and each metal with a U, and most values of U, were fitted to measured formation enthalpies, which may have included this crystal's."], "values": {"formation energy": -0.563}, "volume_above_measured_percent": 20.3, "magnetic_order": "antiferromagnetic", "vCPU_hours": 1.4, "longest_run": "Our DFT code, PBE+U relaxation (3 atoms, 243 k-points, spin-polarised, 26 steps): 2.9 min on 4 vCPUs (Intel Xeon)"}, {"method": "r²SCAN+U+rVV10", "program": "our DFT code", "is_fitted_to_such_measurements": true, "notes": ["The reference energies of O₂, F₂, Cl₂ and each metal with a U, and most values of U, were fitted to measured formation enthalpies, which may have included this crystal's."], "values": {"formation energy": -0.68}, "volume_above_measured_percent": -0.2, "magnetic_order": "antiferromagnetic", "vCPU_hours": 7.3, "longest_run": "Our DFT code, r²SCAN+U+rVV10 relaxation (3 atoms, 600 k-points, spin-polarised, 20 steps): 18 min on 16 vCPUs (Intel Xeon)"}], "hybrid functionals": [{"method": "B3LYP", "program": "our DFT code", "caution": "Some of these results are doubtful; see the notes after them.", "values": {"formation energy": -0.913}, "volume_above_measured_percent": 56.7, "magnetic_order": "ferromagnetic, undecided", "vCPU_hours": 6.1, "longest_run": "Our DFT code, B3LYP relaxation (6 atoms, 36 k-points, spin-polarised, 19 steps): 9.3 min on 16 vCPUs (Intel Xeon)"}, {"method": "HSE06", "program": "our DFT code", "values": {"formation energy": -0.98}, "volume_above_measured_percent": 15.3, "magnetic_order": "antiferromagnetic, undecided", "vCPU_hours": 4.5, "longest_run": "Our DFT code, HSE06 relaxation (6 atoms, 36 k-points, spin-polarised, 10 steps): 3.0 min on 16 vCPUs (Intel Xeon)"}, {"method": "HSE06+D3", "program": "our DFT code", "caution": "Some of these results are doubtful; see the notes after them.", "values": {"formation energy": -0.953}, "volume_above_measured_percent": -3.4, "magnetic_order": "antiferromagnetic", "vCPU_hours": 3.5, "longest_run": "Our DFT code, HSE06+D3 relaxation (6 atoms, 50 k-points, spin-polarised, 6 steps): 4.7 min on 16 vCPUs (Intel Xeon)"}, {"method": "HSEsol", "program": "our DFT code", "values": {"formation energy": -0.923}, "volume_above_measured_percent": 3.0, "magnetic_order": "antiferromagnetic, undecided", "vCPU_hours": 3.9, "longest_run": "Our DFT code, HSEsol relaxation (6 atoms, 36 k-points, spin-polarised, 7 steps): 6.0 min on 16 vCPUs (Intel Xeon)"}, {"method": "PBE0", "program": "our DFT code", "values": {"formation energy": -0.989}, "volume_above_measured_percent": 15.4, "magnetic_order": "antiferromagnetic, undecided", "vCPU_hours": 9.9, "longest_run": "Our DFT code, PBE0 relaxation (3 atoms, 72 k-points, spin-polarised, 13 steps): 24 min on 16 vCPUs (Intel Xeon)"}, {"method": "r²SCAN0", "program": "our DFT code", "values": {"formation energy": -1.192}, "volume_above_measured_percent": 5.8, "magnetic_order": "antiferromagnetic, undecided", "vCPU_hours": 3.3, "longest_run": "Our DFT code, r²SCAN0 relaxation (3 atoms, 72 k-points, spin-polarised, 7 steps): 2.6 min on 16 vCPUs (Intel Xeon)", "notes_on_the_results": {"notes": ["Its formation energy is from hcp Co (space group P6_3/mmc, antiferromagnetic in the lowest state that our search found in r²SCAN0, unlike the real metal) and solid Br₂ (space group Cmce)."]}}, {"method": "r²SCANh", "program": "our DFT code", "values": {"formation energy": -0.876}, "volume_above_measured_percent": 4.7, "magnetic_order": "antiferromagnetic", "vCPU_hours": 3.6, "longest_run": "Our DFT code, r²SCANh relaxation (6 atoms, 36 k-points, spin-polarised, 5 steps): 4.8 min on 16 vCPUs (Intel Xeon)"}]}, "without_a_value": [{"methods": ["AM05 in VASP", "r²SCAN-L in VASP"], "why": "It gave no result. The electrons did not reach self-consistency."}, {"methods": ["SCAN in VASP"], "why": "Our set-up doesn't run it."}, {"methods": ["OFR2 in VASP"], "why": "It gave no result. The electrons settled in another state when the bands were calculated."}, {"methods": ["AFQMC on cohesion"], "why": "Our set-up doesn't run it: As it's set up here, AFQMC walks closed shells at one k-point, so it takes only an insulator without moments, and this crystal isn't one."}, {"methods": ["diffusion Monte Carlo on cohesion"], "why": "Our set-up doesn't run it: As it's set up here, diffusion Monte Carlo takes only an insulator without moments, and this crystal isn't one."}, {"methods": ["the RPA on formation and cohesion"], "why": "It gave no result. Started afresh, as the RPA's runs are, r²SCAN didn't reach the state that it was relaxed in. It changed one Co atom's moment from 2.7 to 2.5 μB and the gap from 2.7 to 0.0 eV."}], "notes_on_the_results": {"notes_on_several_methods": [{"methods": ["BLYP", "revPBE", "revTPSS", "B3LYP"], "note": "Its relaxation moved far from the starting structure, so its bonding may differ from the real crystal's."}, {"methods": ["BLYP", "revPBE", "RPBE", "revTPSS", "B3LYP"], "note": "Its layers, chains or molecules are all but unbound in this functional, so its volume probably depends on where the relaxation stopped."}, {"methods": ["PBE+D3", "revPBE+D3", "r²SCAN+D3", "HSE06+D3"], "note": "D3's coefficients change steeply with this crystal's size, which may have given it a false cell, energy, modulus or magnetic order."}]}}